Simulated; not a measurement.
{"material": "amorphous Dy₀.₉Si₀.₁O₁.₅₅ on GaN", "family": "amorphous insulators on GaN and silicon carbide", "design": {"channel": "GaN", "host": "Dy", "guest": "Si", "share": 0.1, "nitrogen": 0}, "what": "one periodic stack of partly crystallised Dy₀.₉Si₀.₁O₁.₅₅ and GaN(0001), with two interfaces", "formula": "Dy36Ga120H18N120O71Si4", "method": "Quenched from the melt with the learned potential PET-MAD, and partly relaxed in r²SCAN (our DFT code) with the channel's inner planes held. The barriers use this stack's line-up, HSE06 edges for the channel, and dielectric-dependent PBE0 edges for the vibrating glass. The channel is two mirrored halves, whose backs are capped with hydrogen and face each other across a gap.", "check_against_measurements": {"summary": "Barriers for holes were compared with 18 photoemission values from three groups, mostly of simple oxides on GaN. A change of insulator within one group's values was 0.63 eV off, against 1.03 eV for predicting no change, but among the metal oxides alone it was hardly better than predicting no change. Barriers for electrons failed the same check (1.6 eV off, no better than no change), and oxynitrides, the interface's own dipole and the other properties are unchecked.", "properties": {"barrier for holes": {"bar": "missed, with an error in a change of 0.63 eV, where 0.5 was allowed and predicting no change gives 1.03", "least_change_taken_as_resolved": "0.65 eV"}}, "failed": {"barrier for electrons": "an error in a change of 1.63 eV, against a bar of 0.50 and 1.60 for predicting no change"}}, "known_limit": "Against 12 measured cases on GaN and SiC, ten of this method's conduction edges were within about 0.8 eV, as often high as low. MgO's was about 3 eV too low, and that of an oxide of Al and Ti 1.5 eV too high. So a change in the barrier for electrons between insulators was no better than predicting none. Where our DFT code holds a lanthanide's 4f shell in the core, it uses pslibrary's PAW files with an added f projector. That projector was set by agreement with VASP, so a repeat in VASP isn't wholly independent.", "caveats": ["The learned potential treated Dy as Y. DFT has Dy with its 4f shell in the core, so the edges leave out any 4f levels.", "By our own rule, a cell is partly crystallised if its cations' strongest Bragg peak is over half a perfect crystal's. Glassy ones have 0.15 to 0.4 of it, and some lie between.", "The hybrid's gaps of these glasses can miss those of real films by about 2 eV either way. Silica's is 9.9 eV against a measured 8.9 (Afanas'ev and Stesmans, 2000), and MgO's barriers on GaN are 2.3 eV for holes and 0.1 for electrons, against a measured 1.2 and 2.8 (Supardan and colleagues, 2019)."], "quench_ps": 13.8, "partly_crystallised": true, "strongest_bragg_peak_of_the_cations": 0.521, "barriers_ev": {"electrons": 1.732, "holes": 0.74}, "r2scan_gap_at_one_k_point_ev": 2.172, "largest_force_left_ev_angstrom": 0.052, "structure_from_learned_potential": {"lattice_angstrom": [[9.567, 5.524, 0.0], [-9.567, 5.524, 0.0], [0.0, 0.0, 45.502]], "sites_fractional": [["Ga", 0.0001, 0.5009, 0.6161], ["Ga", 0.1676, 0.8373, 0.6168], ["Ga", 0.9915, 0.9967, 0.6188], ["Ga", 0.1627, 0.3315, 0.6176], ["Ga", 0.3313, 0.6718, 0.6194], ["Ga", 0.3277, 0.1684, 0.6195], ["Ga", 0.4955, 0.4954, 0.6188], ["Ga", 0.6642, 0.8278, 0.6169], ["Ga", 0.5011, 0.0034, 0.6073], ["Ga", 0.6658, 0.335, 0.6169], ["Ga", 0.8335, 0.6656, 0.6153], ["Ga", 0.8264, 0.1617, 0.6154], ["N", 0.1668, 0.6693, 0.6028], ["N", 0.3331, 0.0048, 0.6027], ["N", 0.1615, 0.1637, 0.6036], ["N", 0.3312, 0.5031, 0.6045], ["N", 0.4986, 0.8333, 0.6028], ["N", 0.4957, 0.3304, 0.6033], ["N", 0.6625, 0.6613, 0.6026], ["N", 0.8274, 0.9955, 0.6021], ["N", 0.6655, 0.1705, 0.6004], ["N", 0.8328, 0.498, 0.6019], ["N", 0.0008, 0.8364, 0.6028], ["N", 0.996, 0.3306, 0.6029], ["Ga", 0.1669, 0.6669, 0.5599], ["Ga", 0.3309, 0.001, 0.5589], ["Ga", 0.1656, 0.166, 0.5605], ["Ga", 0.3335, 0.5004, 0.5608], ["Ga", 0.4997, 0.8305, 0.5589], ["Ga", 0.4991, 0.3329, 0.5604], ["Ga", 0.6657, 0.6652, 0.5598], ["Ga", 0.8332, 0.9991, 0.5597], ["Ga", 0.6689, 0.1696, 0.5579], ["Ga", 0.8334, 0.4997, 0.5594], ["Ga", 0.9999, 0.8343, 0.5599], ["Ga", 0.0003, 0.3333, 0.5598], ["N", 0.0, 0.5, 0.5455], ["N", 0.1667, 0.8333, 0.5455], ["N", 0.0, 0.0, 0.5455], ["N", 0.1667, 0.3333, 0.5455], ["N", 0.3333, 0.6667, 0.5455], ["N", 0.3333, 0.1667, 0.5455], ["N", 0.5, 0.5, 0.5455], ["N", 0.6667, 0.8333, 0.5455], ["N", 0.5, 0.0, 0.5455], ["N", 0.6667, 0.3333, 0.5455], ["N", 0.8333, 0.6667, 0.5455], ["N", 0.8333, 0.1667, 0.5455], ["Ga", 0.0, 0.5, 0.5025], ["Ga", 0.1667, 0.8333, 0.5025], ["Ga", 0.0, 0.0, 0.5025], ["Ga", 0.1667, 0.3333, 0.5025], ["Ga", 0.3333, 0.6667, 0.5025], ["Ga", 0.3333, 0.1667, 0.5025], ["Ga", 0.5, 0.5, 0.5025], ["Ga", 0.6667, 0.8333, 0.5025], ["Ga", 0.5, 0.0, 0.5025], ["Ga", 0.6667, 0.3333, 0.5025], ["Ga", 0.8333, 0.6667, 0.5025], ["Ga", 0.8333, 0.1667, 0.5025], ["N", 0.1667, 0.6667, 0.4884], ["N", 0.3333, 1.0, 0.4884], ["N", 0.1667, 0.1667, 0.4884], ["N", 0.3333, 0.5, 0.4884], ["N", 0.5, 0.8333, 0.4884], ["N", 0.5, 0.3333, 0.4884], ["N", 0.6667, 0.6667, 0.4884], ["N", 0.8333, 1.0, 0.4884], ["N", 0.6667, 0.1667, 0.4884], ["N", 0.8333, 0.5, 0.4884], ["N", 0.0, 0.8333, 0.4884], ["N", 1.0, 0.3333, 0.4884], ["Ga", 0.1667, 0.6667, 0.4454], ["Ga", 0.3333, 1.0, 0.4454], ["Ga", 0.1667, 0.1667, 0.4454], ["Ga", 0.3333, 0.5, 0.4454], ["Ga", 0.5, 0.8333, 0.4454], ["Ga", 0.5, 0.3333, 0.4454], ["Ga", 0.6667, 0.6667, 0.4454], ["Ga", 0.8333, 1.0, 0.4454], ["Ga", 0.6667, 0.1667, 0.4454], ["Ga", 0.8333, 0.5, 0.4454], ["Ga", 0.0, 0.8333, 0.4454], ["Ga", 1.0, 0.3333, 0.4454], ["N", 0.0, 0.5, 0.4313], ["N", 0.1667, 0.8333, 0.4313], ["N", 0.0, 0.0, 0.4313], ["N", 0.1667, 0.3333, 0.4313], ["N", 0.3333, 0.6667, 0.4313], ["N", 0.3333, 0.1667, 0.4313], ["N", 0.5, 0.5, 0.4313], ["N", 0.6667, 0.8333, 0.4313], ["N", 0.5, 0.0, 0.4313], ["N", 0.6667, 0.3333, 0.4313], ["N", 0.8333, 0.6667, 0.4313], ["N", 0.8333, 0.1667, 0.4313], ["Ga", 0.0, 0.5, 0.3883], ["Ga", 0.1667, 0.8333, 0.3883], ["Ga", 0.0, 0.0, 0.3883], ["Ga", 0.1667, 0.3333, 0.3883], ["Ga", 0.3333, 0.6667, 0.3883], ["Ga", 0.3333, 0.1667, 0.3883], ["Ga", 0.5, 0.5, 0.3883], ["Ga", 0.6667, 0.8333, 0.3883], ["Ga", 0.5, 0.0, 0.3883], ["Ga", 0.6667, 0.3333, 0.3883], ["Ga", 0.8333, 0.6667, 0.3883], ["Ga", 0.8333, 0.1667, 0.3883], ["N", 0.1667, 0.6667, 0.3742], ["N", 0.3333, 1.0, 0.3742], ["N", 0.1667, 0.1667, 0.3742], ["N", 0.3333, 0.5, 0.3742], ["N", 0.5, 0.8333, 0.3742], ["N", 0.5, 0.3333, 0.3742], ["N", 0.6667, 0.6667, 0.3742], ["N", 0.8333, 1.0, 0.3742], ["N", 0.6667, 0.1667, 0.3742], ["N", 0.8333, 0.5, 0.3742], ["N", 0.0, 0.8333, 0.3742], ["N", 1.0, 0.3333, 0.3742], ["H", 0.3333, 1.0, 0.3518], ["H", 0.1667, 0.1667, 0.3518], ["H", 0.3333, 0.5, 0.3518], ["H", 0.5, 0.8333, 0.3518], ["H", 0.6667, 0.6667, 0.3518], ["H", 0.6667, 0.1667, 0.3518], ["H", 0.8333, 0.5, 0.3518], ["H", 0.0, 0.8333, 0.3518], ["H", 1.0, 0.3333, 0.3518], ["Ga", 0.0033, 0.5018, 0.9998], ["Ga", 0.1676, 0.8341, 0.9994], ["Ga", 0.9996, 0.0004, 0.0036], ["Ga", 0.1695, 0.3376, 0.0003], ["Ga", 0.3343, 0.6687, 0.0081], ["Ga", 0.3362, 0.1689, 0.9989], ["Ga", 0.5044, 0.5062, 0.9971], ["Ga", 0.6694, 0.8352, 0.0007], ["Ga", 0.5053, 0.0071, 0.9995], ["Ga", 0.6737, 0.3397, 0.9982], ["Ga", 0.8364, 0.672, 0.0021], ["Ga", 0.8428, 0.1725, 0.0002], ["N", 0.1683, 0.669, 0.0152], ["N", 0.3364, 0.0028, 0.0137], ["N", 0.1695, 0.1688, 0.0138], ["N", 0.339, 0.5036, 0.0144], ["N", 0.5032, 0.8374, 0.0136], ["N", 0.5033, 0.3377, 0.0122], ["N", 0.6671, 0.668, 0.0147], ["N", 0.8327, 0.0014, 0.0154], ["N", 0.6723, 0.1727, 0.0136], ["N", 0.8371, 0.5048, 0.0138], ["N", 0.0042, 0.8359, 0.0155], ["N", 0.006, 0.3394, 0.0153], ["Ga", 0.1647, 0.6667, 0.0581], ["Ga", 0.3337, 0.0006, 0.0566], ["Ga", 0.1679, 0.1672, 0.057], ["Ga", 0.3344, 0.4985, 0.0577], ["Ga", 0.5025, 0.8361, 0.0578], ["Ga", 0.5008, 0.3339, 0.0559], ["Ga", 0.6661, 0.666, 0.0572], ["Ga", 0.8331, 0.0006, 0.0577], ["Ga", 0.668, 0.1683, 0.0565], ["Ga", 0.8334, 0.4999, 0.0569], ["Ga", 0.0008, 0.8333, 0.0578], ["Ga", 0.0007, 0.3341, 0.0573], ["N", 0.0, 0.5, 0.0711], ["N", 0.1667, 0.8333, 0.0711], ["N", 0.0, 0.0, 0.0711], ["N", 0.1667, 0.3333, 0.0711], ["N", 0.3333, 0.6667, 0.0711], ["N", 0.3333, 0.1667, 0.0711], ["N", 0.5, 0.5, 0.0711], ["N", 0.6667, 0.8333, 0.0711], ["N", 0.5, 0.0, 0.0711], ["N", 0.6667, 0.3333, 0.0711], ["N", 0.8333, 0.6667, 0.0711], ["N", 0.8333, 0.1667, 0.0711], ["Ga", 0.0, 0.5, 0.1142], ["Ga", 0.1667, 0.8333, 0.1142], ["Ga", 0.0, 0.0, 0.1142], ["Ga", 0.1667, 0.3333, 0.1142], ["Ga", 0.3333, 0.6667, 0.1142], ["Ga", 0.3333, 0.1667, 0.1142], ["Ga", 0.5, 0.5, 0.1142], ["Ga", 0.6667, 0.8333, 0.1142], ["Ga", 0.5, 0.0, 0.1142], ["Ga", 0.6667, 0.3333, 0.1142], ["Ga", 0.8333, 0.6667, 0.1142], ["Ga", 0.8333, 0.1667, 0.1142], ["N", 0.1667, 0.6667, 0.1282], ["N", 0.3333, 1.0, 0.1282], ["N", 0.1667, 0.1667, 0.1282], ["N", 0.3333, 0.5, 0.1282], ["N", 0.5, 0.8333, 0.1282], ["N", 0.5, 0.3333, 0.1282], ["N", 0.6667, 0.6667, 0.1282], ["N", 0.8333, 1.0, 0.1282], ["N", 0.6667, 0.1667, 0.1282], ["N", 0.8333, 0.5, 0.1282], ["N", 0.0, 0.8333, 0.1282], ["N", 1.0, 0.3333, 0.1282], ["Ga", 0.1667, 0.6667, 0.1712], ["Ga", 0.3333, 1.0, 0.1712], ["Ga", 0.1667, 0.1667, 0.1712], ["Ga", 0.3333, 0.5, 0.1712], ["Ga", 0.5, 0.8333, 0.1712], ["Ga", 0.5, 0.3333, 0.1712], ["Ga", 0.6667, 0.6667, 0.1712], ["Ga", 0.8333, 1.0, 0.1712], ["Ga", 0.6667, 0.1667, 0.1712], ["Ga", 0.8333, 0.5, 0.1712], ["Ga", 0.0, 0.8333, 0.1712], ["Ga", 1.0, 0.3333, 0.1712], ["N", 0.0, 0.5, 0.1853], ["N", 0.1667, 0.8333, 0.1853], ["N", 0.0, 0.0, 0.1853], ["N", 0.1667, 0.3333, 0.1853], ["N", 0.3333, 0.6667, 0.1853], ["N", 0.3333, 0.1667, 0.1853], ["N", 0.5, 0.5, 0.1853], ["N", 0.6667, 0.8333, 0.1853], ["N", 0.5, 0.0, 0.1853], ["N", 0.6667, 0.3333, 0.1853], ["N", 0.8333, 0.6667, 0.1853], ["N", 0.8333, 0.1667, 0.1853], ["Ga", 0.0, 0.5, 0.2283], ["Ga", 0.1667, 0.8333, 0.2283], ["Ga", 0.0, 0.0, 0.2283], ["Ga", 0.1667, 0.3333, 0.2283], ["Ga", 0.3333, 0.6667, 0.2283], ["Ga", 0.3333, 0.1667, 0.2283], ["Ga", 0.5, 0.5, 0.2283], ["Ga", 0.6667, 0.8333, 0.2283], ["Ga", 0.5, 0.0, 0.2283], ["Ga", 0.6667, 0.3333, 0.2283], ["Ga", 0.8333, 0.6667, 0.2283], ["Ga", 0.8333, 0.1667, 0.2283], ["N", 0.1667, 0.6667, 0.2424], ["N", 0.3333, 1.0, 0.2424], ["N", 0.1667, 0.1667, 0.2424], ["N", 0.3333, 0.5, 0.2424], ["N", 0.5, 0.8333, 0.2424], ["N", 0.5, 0.3333, 0.2424], ["N", 0.6667, 0.6667, 0.2424], ["N", 0.8333, 1.0, 0.2424], ["N", 0.6667, 0.1667, 0.2424], ["N", 0.8333, 0.5, 0.2424], ["N", 0.0, 0.8333, 0.2424], ["N", 1.0, 0.3333, 0.2424], ["H", 0.3333, 1.0, 0.2648], ["H", 0.1667, 0.1667, 0.2648], ["H", 0.3333, 0.5, 0.2648], ["H", 0.5, 0.8333, 0.2648], ["H", 0.6667, 0.6667, 0.2648], ["H", 0.6667, 0.1667, 0.2648], ["H", 0.8333, 0.5, 0.2648], ["H", 0.0, 0.8333, 0.2648], ["H", 1.0, 0.3333, 0.2648], ["O", 0.331, 0.4997, 0.8478], ["Dy", 0.6173, 0.1286, 0.8634], ["O", 0.8579, 0.6646, 0.7115], ["O", 0.3862, 0.9084, 0.8903], ["Dy", 0.6035, 0.132, 0.7447], ["O", 0.7883, 0.1343, 0.7646], ["O", 0.3323, 0.1654, 0.9575], ["O", 0.6506, 0.8022, 0.657], ["O", 0.7112, 0.3221, 0.7167], ["O", 0.0425, 0.2315, 0.7933], ["O", 0.1494, 0.7862, 0.7782], ["Dy", 0.8487, 0.3469, 0.8087], ["O", 0.0313, 0.9388, 0.7234], ["O", 0.7521, 0.1115, 0.8951], ["Dy", 0.9631, 0.7665, 0.8042], ["Dy", 0.5014, 0.2948, 0.8087], ["O", 0.8445, 0.6634, 0.6552], ["O", 0.1351, 0.9135, 0.8388], ["O", 0.4972, 0.4763, 0.6593], ["Dy", 0.1137, 0.4448, 0.9282], ["O", 0.5551, 0.47, 0.7192], ["O", 0.9359, 0.4306, 0.9016], ["O", 0.993, 0.9635, 0.7875], ["Dy", 0.5794, 0.656, 0.9165], ["O", 0.0621, 0.4839, 0.7151], ["O", 0.3144, 0.166, 0.6603], ["Dy", 0.1273, 0.1525, 0.6856], ["Dy", 0.1948, 0.6422, 0.7505], ["O", 0.6823, 0.3287, 0.8416], ["O", 0.791, 0.7353, 0.8399], ["Dy", 0.7723, 0.9868, 0.6843], ["O", 0.3232, 0.0935, 0.7852], ["Dy", 0.7217, 0.4913, 0.7479], ["Dy", 0.1592, 0.127, 0.8105], ["O", 0.2137, 0.3149, 0.7236], ["Dy", 0.1365, 0.1548, 0.9357], ["O", 0.9729, 0.9817, 0.9623], ["O", 0.9229, 0.5699, 0.8273], ["Si", 0.8821, 0.8014, 0.7315], ["Dy", 0.1934, 0.4435, 0.8091], ["O", 0.5158, 0.0155, 0.9594], ["Dy", 0.9559, 0.8808, 0.8731], ["O", 0.8697, 0.1864, 0.9611], ["Dy", 0.7544, 0.5352, 0.8603], ["O", 0.6867, 0.5309, 0.908], ["O", 0.0861, 0.2617, 0.9048], ["Dy", 0.333, 0.8958, 0.8069], ["O", 0.5841, 0.9634, 0.7104], ["O", 0.8522, 0.7179, 0.7624], ["O", 0.2385, 0.6353, 0.8996], ["Dy", 0.8534, 0.3227, 0.6821], ["O", 0.1583, 0.3276, 0.6581], ["O", 0.0103, 0.5059, 0.6571], ["O", 0.2074, 0.7915, 0.7154], ["Dy", 0.0695, 0.5906, 0.864], ["Dy", 0.0027, 0.2796, 0.7465], ["Dy", 0.3016, 0.0516, 0.8694], ["O", 0.0284, 0.4004, 0.8418], ["O", 0.4062, 0.4264, 0.8987], ["Dy", 0.3277, 0.9708, 0.9341], ["O", 0.5387, 0.4673, 0.8466], ["O", 0.505, 0.1767, 0.9035], ["O", 0.306, 0.2404, 0.8532], ["Dy", 0.5137, 0.3461, 0.9306], ["O", 0.3213, 0.3425, 0.795], ["O", 0.4072, 0.0935, 0.7148], ["Dy", 0.2369, 0.5077, 0.6866], ["O", 0.5859, 0.5131, 0.7826], ["Dy", 0.3782, 0.8979, 0.6857], ["O", 0.9785, 0.0582, 0.8468], ["Dy", 0.3935, 0.455, 0.7515], ["O", 0.8211, 0.8356, 0.9138], ["O", 0.0144, 0.5165, 0.9602], ["O", 0.671, 0.3238, 0.657], ["Dy", 0.5518, 0.8134, 0.749], ["Dy", 0.2281, 0.9691, 0.7455], ["Si", 0.3661, 0.7565, 0.8794], ["O", 0.7747, 0.1381, 0.654], ["O", 0.7485, 0.8206, 0.7215], ["Dy", 0.9429, 0.2115, 0.869], ["O", 0.1924, 0.8552, 0.6569], ["Dy", 0.8904, 0.5721, 0.9296], ["O", 0.1884, 0.3468, 0.9609], ["Si", 0.386, 0.4055, 0.8632], ["O", 0.9311, 0.1812, 0.7039], ["O", 0.3634, 0.6148, 0.7822], ["Si", 0.8375, 0.8441, 0.9489], ["Dy", 0.507, 0.2954, 0.6862], ["O", 0.437, 0.9172, 0.7644], ["O", 0.1594, 0.0049, 0.9059], ["O", 0.1688, 0.8228, 0.9603], ["Dy", 0.6728, 0.6446, 0.6813], ["O", 0.3792, 0.6306, 0.7246], ["O", 0.5097, 0.5203, 0.9571], ["Dy", 0.026, 0.6871, 0.6809], ["O", 0.6887, 0.8271, 0.9601], ["O", 0.8452, 0.7078, 0.9614], ["Dy", 0.8372, 0.0258, 0.8016], ["O", 0.7749, 0.1428, 0.8321], ["O", 0.9629, 0.9989, 0.6588], ["Dy", 0.5519, 0.6395, 0.8157], ["O", 0.6439, 0.8328, 0.7924], ["O", 0.4452, 0.0758, 0.834], ["O", 0.9589, 0.685, 0.8867], ["O", 0.664, 0.309, 0.7783], ["O", 0.5076, 0.75, 0.8835], ["O", 0.3358, 0.6993, 0.66], ["Dy", 0.708, 0.1731, 0.9355], ["O", 0.298, 0.7393, 0.8458], ["O", 0.041, 0.4646, 0.7767], ["O", 0.6919, 0.3568, 0.9571]]}, "structure_after_r2scan": {"lattice_angstrom": [[9.567, 5.524, 0.0], [-9.567, 5.524, 0.0], [0.0, 0.0, 45.502]], "sites_fractional": [["Ga", 0.9992, 0.4982, 0.6162], ["Ga", 0.1668, 0.8346, 0.6171], ["Ga", 0.9916, 0.9957, 0.6186], ["Ga", 0.1632, 0.33, 0.6175], ["Ga", 0.3304, 0.6689, 0.6194], ["Ga", 0.3277, 0.1665, 0.6192], ["Ga", 0.496, 0.4931, 0.6184], ["Ga", 0.664, 0.8258, 0.6169], ["Ga", 0.5019, 0.0021, 0.6077], ["Ga", 0.6652, 0.333, 0.6165], ["Ga", 0.8337, 0.6642, 0.6153], ["Ga", 0.8255, 0.1588, 0.6155], ["N", 0.1659, 0.6669, 0.6027], ["N", 0.333, 0.0023, 0.6028], ["N", 0.1615, 0.1625, 0.6033], ["N", 0.3316, 0.5014, 0.6043], ["N", 0.4982, 0.8314, 0.6029], ["N", 0.4954, 0.3281, 0.6029], ["N", 0.6628, 0.6598, 0.6024], ["N", 0.8271, 0.9937, 0.602], ["N", 0.666, 0.169, 0.6002], ["N", 0.8327, 0.4967, 0.6018], ["N", 0.0007, 0.835, 0.6027], ["N", 0.9956, 0.3285, 0.603], ["Ga", 0.1668, 0.6666, 0.5601], ["Ga", 0.331, 0.0009, 0.5591], ["Ga", 0.1656, 0.1659, 0.5605], ["Ga", 0.3334, 0.5002, 0.5609], ["Ga", 0.4997, 0.8304, 0.5591], ["Ga", 0.4991, 0.3327, 0.5603], ["Ga", 0.6659, 0.6649, 0.5599], ["Ga", 0.8331, 0.9989, 0.5597], ["Ga", 0.6687, 0.1694, 0.558], ["Ga", 0.8335, 0.4997, 0.5595], ["Ga", 1.0, 0.8342, 0.5601], ["Ga", 0.0, 0.333, 0.56], ["N", 0.0, 0.5, 0.5455], ["N", 0.1667, 0.8333, 0.5455], ["N", 0.0, 0.0, 0.5455], ["N", 0.1667, 0.3333, 0.5455], ["N", 0.3333, 0.6667, 0.5455], ["N", 0.3333, 0.1667, 0.5455], ["N", 0.5, 0.5, 0.5455], ["N", 0.6667, 0.8333, 0.5455], ["N", 0.5, 0.0, 0.5455], ["N", 0.6667, 0.3333, 0.5455], ["N", 0.8333, 0.6667, 0.5455], ["N", 0.8333, 0.1667, 0.5455], ["Ga", 0.0, 0.5, 0.5025], ["Ga", 0.1667, 0.8333, 0.5025], ["Ga", 0.0, 0.0, 0.5025], ["Ga", 0.1667, 0.3333, 0.5025], ["Ga", 0.3333, 0.6667, 0.5025], ["Ga", 0.3333, 0.1667, 0.5025], ["Ga", 0.5, 0.5, 0.5025], ["Ga", 0.6667, 0.8333, 0.5025], ["Ga", 0.5, 0.0, 0.5025], ["Ga", 0.6667, 0.3333, 0.5025], ["Ga", 0.8333, 0.6667, 0.5025], ["Ga", 0.8333, 0.1667, 0.5025], ["N", 0.1667, 0.6667, 0.4884], ["N", 0.3333, 1.0, 0.4884], ["N", 0.1667, 0.1667, 0.4884], ["N", 0.3333, 0.5, 0.4884], ["N", 0.5, 0.8333, 0.4884], ["N", 0.5, 0.3333, 0.4884], ["N", 0.6667, 0.6667, 0.4884], ["N", 0.8333, 1.0, 0.4884], ["N", 0.6667, 0.1667, 0.4884], ["N", 0.8333, 0.5, 0.4884], ["N", 0.0, 0.8333, 0.4884], ["N", 1.0, 0.3333, 0.4884], ["Ga", 0.1667, 0.6667, 0.4454], ["Ga", 0.3333, 1.0, 0.4454], ["Ga", 0.1667, 0.1667, 0.4454], ["Ga", 0.3333, 0.5, 0.4454], ["Ga", 0.5, 0.8333, 0.4454], ["Ga", 0.5, 0.3333, 0.4454], ["Ga", 0.6667, 0.6667, 0.4454], ["Ga", 0.8333, 1.0, 0.4454], ["Ga", 0.6667, 0.1667, 0.4454], ["Ga", 0.8333, 0.5, 0.4454], ["Ga", 0.0, 0.8333, 0.4454], ["Ga", 1.0, 0.3333, 0.4454], ["N", 0.0, 0.5, 0.4313], ["N", 0.1667, 0.8333, 0.4313], ["N", 0.0, 0.0, 0.4313], ["N", 0.1667, 0.3333, 0.4313], ["N", 0.3333, 0.6667, 0.4313], ["N", 0.3333, 0.1667, 0.4313], ["N", 0.5, 0.5, 0.4313], ["N", 0.6667, 0.8333, 0.4313], ["N", 0.5, 0.0, 0.4313], ["N", 0.6667, 0.3333, 0.4313], ["N", 0.8333, 0.6667, 0.4313], ["N", 0.8333, 0.1667, 0.4313], ["Ga", 0.0, 0.5, 0.3883], ["Ga", 0.1667, 0.8333, 0.3883], ["Ga", 0.0, 0.0, 0.3883], ["Ga", 0.1667, 0.3333, 0.3883], ["Ga", 0.3333, 0.6667, 0.3883], ["Ga", 0.3333, 0.1667, 0.3883], ["Ga", 0.5, 0.5, 0.3883], ["Ga", 0.6667, 0.8333, 0.3883], ["Ga", 0.5, 0.0, 0.3883], ["Ga", 0.6667, 0.3333, 0.3883], ["Ga", 0.8333, 0.6667, 0.3883], ["Ga", 0.8333, 0.1667, 0.3883], ["N", 0.1667, 0.6667, 0.3742], ["N", 0.3333, 1.0, 0.3742], ["N", 0.1667, 0.1667, 0.3742], ["N", 0.3333, 0.5, 0.3742], ["N", 0.5, 0.8333, 0.3742], ["N", 0.5, 0.3333, 0.3742], ["N", 0.6667, 0.6667, 0.3742], ["N", 0.8333, 1.0, 0.3742], ["N", 0.6667, 0.1667, 0.3742], ["N", 0.8333, 0.5, 0.3742], ["N", 0.0, 0.8333, 0.3742], ["N", 1.0, 0.3333, 0.3742], ["H", 0.3333, 1.0, 0.3518], ["H", 0.1667, 0.1667, 0.3518], ["H", 0.3333, 0.5, 0.3518], ["H", 0.5, 0.8333, 0.3518], ["H", 0.6667, 0.6667, 0.3518], ["H", 0.6667, 0.1667, 0.3518], ["H", 0.8333, 0.5, 0.3518], ["H", 0.0, 0.8333, 0.3518], ["H", 1.0, 0.3333, 0.3518], ["Ga", 0.0031, 0.5012, 0.9991], ["Ga", 0.167, 0.8334, 0.9989], ["Ga", 0.9991, 0.9996, 0.0033], ["Ga", 0.1691, 0.3376, 0.9997], ["Ga", 0.334, 0.6685, 0.0077], ["Ga", 0.3357, 0.1684, 0.9983], ["Ga", 0.5039, 0.5064, 0.9967], ["Ga", 0.6691, 0.8346, 0.0004], ["Ga", 0.5045, 0.0066, 0.9989], ["Ga", 0.6734, 0.3395, 0.9976], ["Ga", 0.836, 0.6715, 0.0017], ["Ga", 0.843, 0.172, 0.9996], ["N", 0.1677, 0.6685, 0.015], ["N", 0.3359, 0.0026, 0.0134], ["N", 0.169, 0.1683, 0.0135], ["N", 0.3386, 0.5033, 0.0142], ["N", 0.5033, 0.8374, 0.0133], ["N", 0.5031, 0.3374, 0.0118], ["N", 0.667, 0.6679, 0.0145], ["N", 0.8326, 0.0008, 0.0152], ["N", 0.6722, 0.1725, 0.0131], ["N", 0.8368, 0.5043, 0.0135], ["N", 0.0036, 0.8353, 0.0153], ["N", 0.0058, 0.3387, 0.015], ["Ga", 0.1645, 0.6667, 0.0578], ["Ga", 0.3336, 0.0007, 0.0562], ["Ga", 0.1678, 0.1671, 0.0567], ["Ga", 0.3343, 0.4984, 0.0575], ["Ga", 0.5024, 0.8361, 0.0575], ["Ga", 0.5009, 0.3339, 0.0556], ["Ga", 0.6661, 0.6661, 0.0569], ["Ga", 0.833, 0.0007, 0.0575], ["Ga", 0.6679, 0.1683, 0.0561], ["Ga", 0.8333, 0.4998, 0.0565], ["Ga", 0.0007, 0.8333, 0.0576], ["Ga", 0.0006, 0.334, 0.057], ["N", 0.0, 0.5, 0.0711], ["N", 0.1667, 0.8333, 0.0711], ["N", 0.0, 0.0, 0.0711], ["N", 0.1667, 0.3333, 0.0711], ["N", 0.3333, 0.6667, 0.0711], ["N", 0.3333, 0.1667, 0.0711], ["N", 0.5, 0.5, 0.0711], ["N", 0.6667, 0.8333, 0.0711], ["N", 0.5, 0.0, 0.0711], ["N", 0.6667, 0.3333, 0.0711], ["N", 0.8333, 0.6667, 0.0711], ["N", 0.8333, 0.1667, 0.0711], ["Ga", 0.0, 0.5, 0.1142], ["Ga", 0.1667, 0.8333, 0.1142], ["Ga", 0.0, 0.0, 0.1142], ["Ga", 0.1667, 0.3333, 0.1142], ["Ga", 0.3333, 0.6667, 0.1142], ["Ga", 0.3333, 0.1667, 0.1142], ["Ga", 0.5, 0.5, 0.1142], ["Ga", 0.6667, 0.8333, 0.1142], ["Ga", 0.5, 0.0, 0.1142], ["Ga", 0.6667, 0.3333, 0.1142], ["Ga", 0.8333, 0.6667, 0.1142], ["Ga", 0.8333, 0.1667, 0.1142], ["N", 0.1667, 0.6667, 0.1282], ["N", 0.3333, 1.0, 0.1282], ["N", 0.1667, 0.1667, 0.1282], ["N", 0.3333, 0.5, 0.1282], ["N", 0.5, 0.8333, 0.1282], ["N", 0.5, 0.3333, 0.1282], ["N", 0.6667, 0.6667, 0.1282], ["N", 0.8333, 1.0, 0.1282], ["N", 0.6667, 0.1667, 0.1282], ["N", 0.8333, 0.5, 0.1282], ["N", 0.0, 0.8333, 0.1282], ["N", 1.0, 0.3333, 0.1282], ["Ga", 0.1667, 0.6667, 0.1712], ["Ga", 0.3333, 1.0, 0.1712], ["Ga", 0.1667, 0.1667, 0.1712], ["Ga", 0.3333, 0.5, 0.1712], ["Ga", 0.5, 0.8333, 0.1712], ["Ga", 0.5, 0.3333, 0.1712], ["Ga", 0.6667, 0.6667, 0.1712], ["Ga", 0.8333, 1.0, 0.1712], ["Ga", 0.6667, 0.1667, 0.1712], ["Ga", 0.8333, 0.5, 0.1712], ["Ga", 0.0, 0.8333, 0.1712], ["Ga", 1.0, 0.3333, 0.1712], ["N", 0.0, 0.5, 0.1853], ["N", 0.1667, 0.8333, 0.1853], ["N", 0.0, 0.0, 0.1853], ["N", 0.1667, 0.3333, 0.1853], ["N", 0.3333, 0.6667, 0.1853], ["N", 0.3333, 0.1667, 0.1853], ["N", 0.5, 0.5, 0.1853], ["N", 0.6667, 0.8333, 0.1853], ["N", 0.5, 0.0, 0.1853], ["N", 0.6667, 0.3333, 0.1853], ["N", 0.8333, 0.6667, 0.1853], ["N", 0.8333, 0.1667, 0.1853], ["Ga", 0.0, 0.5, 0.2283], ["Ga", 0.1667, 0.8333, 0.2283], ["Ga", 0.0, 0.0, 0.2283], ["Ga", 0.1667, 0.3333, 0.2283], ["Ga", 0.3333, 0.6667, 0.2283], ["Ga", 0.3333, 0.1667, 0.2283], ["Ga", 0.5, 0.5, 0.2283], ["Ga", 0.6667, 0.8333, 0.2283], ["Ga", 0.5, 0.0, 0.2283], ["Ga", 0.6667, 0.3333, 0.2283], ["Ga", 0.8333, 0.6667, 0.2283], ["Ga", 0.8333, 0.1667, 0.2283], ["N", 0.1667, 0.6667, 0.2424], ["N", 0.3333, 1.0, 0.2424], ["N", 0.1667, 0.1667, 0.2424], ["N", 0.3333, 0.5, 0.2424], ["N", 0.5, 0.8333, 0.2424], ["N", 0.5, 0.3333, 0.2424], ["N", 0.6667, 0.6667, 0.2424], ["N", 0.8333, 1.0, 0.2424], ["N", 0.6667, 0.1667, 0.2424], ["N", 0.8333, 0.5, 0.2424], ["N", 0.0, 0.8333, 0.2424], ["N", 1.0, 0.3333, 0.2424], ["H", 0.3333, 1.0, 0.2648], ["H", 0.1667, 0.1667, 0.2648], ["H", 0.3333, 0.5, 0.2648], ["H", 0.5, 0.8333, 0.2648], ["H", 0.6667, 0.6667, 0.2648], ["H", 0.6667, 0.1667, 0.2648], ["H", 0.8333, 0.5, 0.2648], ["H", 0.0, 0.8333, 0.2648], ["H", 1.0, 0.3333, 0.2648], ["O", 0.3391, 0.5049, 0.846], ["Dy", 0.616, 0.1268, 0.8626], ["O", 0.8518, 0.6547, 0.7112], ["O", 0.3855, 0.9096, 0.8901], ["Dy", 0.5972, 0.1233, 0.7449], ["O", 0.7829, 0.1195, 0.7625], ["O", 0.3309, 0.164, 0.9568], ["O", 0.6521, 0.7991, 0.6567], ["O", 0.7029, 0.3108, 0.716], ["O", 0.039, 0.2249, 0.7923], ["O", 0.1449, 0.7804, 0.778], ["Dy", 0.8492, 0.3452, 0.8089], ["O", 0.027, 0.9271, 0.7222], ["O", 0.7519, 0.1144, 0.8948], ["Dy", 0.9604, 0.7624, 0.804], ["Dy", 0.4997, 0.2897, 0.808], ["O", 0.8444, 0.6602, 0.655], ["O", 0.1361, 0.9141, 0.8378], ["O", 0.501, 0.4706, 0.6584], ["Dy", 0.1134, 0.4432, 0.9272], ["O", 0.5514, 0.4613, 0.7186], ["O", 0.9382, 0.4325, 0.9006], ["O", 0.9925, 0.9594, 0.7858], ["Dy", 0.5801, 0.6558, 0.916], ["O", 0.0542, 0.4804, 0.7152], ["O", 0.3135, 0.1631, 0.6597], ["Dy", 0.1275, 0.1505, 0.6853], ["Dy", 0.195, 0.6383, 0.7511], ["O", 0.6835, 0.3258, 0.8411], ["O", 0.7909, 0.7299, 0.8393], ["Dy", 0.7711, 0.9822, 0.6849], ["O", 0.3218, 0.0877, 0.7845], ["Dy", 0.7177, 0.4831, 0.7476], ["Dy", 0.1568, 0.1211, 0.8098], ["O", 0.2084, 0.3122, 0.7233], ["Dy", 0.1333, 0.1522, 0.9356], ["O", 0.9723, 0.9793, 0.962], ["O", 0.9231, 0.5655, 0.8269], ["Si", 0.8778, 0.7922, 0.7313], ["Dy", 0.1922, 0.4361, 0.8085], ["O", 0.5132, 0.0147, 0.9587], ["Dy", 0.9571, 0.8779, 0.8727], ["O", 0.868, 0.1817, 0.9606], ["Dy", 0.7543, 0.5319, 0.8602], ["O", 0.6877, 0.5301, 0.9076], ["O", 0.0851, 0.2585, 0.9041], ["Dy", 0.3271, 0.8947, 0.8071], ["O", 0.5817, 0.9579, 0.7101], ["O", 0.8496, 0.7092, 0.7623], ["O", 0.2402, 0.6346, 0.8995], ["Dy", 0.8491, 0.3159, 0.6822], ["O", 0.1606, 0.3258, 0.6578], ["O", 0.0083, 0.5, 0.657], ["O", 0.2041, 0.7835, 0.7155], ["Dy", 0.0705, 0.5874, 0.8636], ["Dy", 0.998, 0.2743, 0.7462], ["Dy", 0.303, 0.0568, 0.8693], ["O", 0.0289, 0.3951, 0.8416], ["O", 0.4099, 0.4317, 0.8978], ["Dy", 0.325, 0.9705, 0.9334], ["O", 0.5388, 0.4609, 0.8455], ["O", 0.4986, 0.178, 0.9019], ["O", 0.2997, 0.2414, 0.8529], ["Dy", 0.5127, 0.3465, 0.9301], ["O", 0.3187, 0.3362, 0.794], ["O", 0.4017, 0.084, 0.7142], ["Dy", 0.2276, 0.5028, 0.6871], ["O", 0.5822, 0.5051, 0.7813], ["Dy", 0.3742, 0.8911, 0.6864], ["O", 0.9741, 0.0514, 0.8455], ["Dy", 0.3903, 0.45, 0.7506], ["O", 0.8218, 0.834, 0.9135], ["O", 0.013, 0.513, 0.9596], ["O", 0.6696, 0.3182, 0.6564], ["Dy", 0.5488, 0.8078, 0.7486], ["Dy", 0.2224, 0.9608, 0.7453], ["Si", 0.3666, 0.7578, 0.8794], ["O", 0.7704, 0.131, 0.6539], ["O", 0.7449, 0.8127, 0.7212], ["Dy", 0.9407, 0.2049, 0.8683], ["O", 0.1891, 0.8485, 0.657], ["Dy", 0.892, 0.5725, 0.9289], ["O", 0.1874, 0.3461, 0.9603], ["Si", 0.3878, 0.4072, 0.8624], ["O", 0.9339, 0.1804, 0.7026], ["O", 0.3625, 0.6073, 0.7811], ["Si", 0.8364, 0.842, 0.9487], ["Dy", 0.5062, 0.2887, 0.6861], ["O", 0.4279, 0.9059, 0.7639], ["O", 0.1562, 0.0036, 0.9053], ["O", 0.1666, 0.8215, 0.9597], ["Dy", 0.6709, 0.6393, 0.6811], ["O", 0.3759, 0.6248, 0.724], ["O", 0.5082, 0.5204, 0.9567], ["Dy", 0.0233, 0.6799, 0.6815], ["O", 0.6881, 0.8267, 0.9596], ["O", 0.8433, 0.7052, 0.961], ["Dy", 0.8345, 0.0199, 0.8009], ["O", 0.7725, 0.1384, 0.8313], ["O", 0.9628, 0.9994, 0.6582], ["Dy", 0.5489, 0.6316, 0.8144], ["O", 0.6441, 0.8252, 0.7912], ["O", 0.4433, 0.078, 0.8333], ["O", 0.9599, 0.6832, 0.8859], ["O", 0.663, 0.302, 0.7779], ["O", 0.5089, 0.7528, 0.8835], ["O", 0.3318, 0.693, 0.6598], ["Dy", 0.7065, 0.1711, 0.9355], ["O", 0.2978, 0.7403, 0.8459], ["O", 0.0409, 0.4587, 0.7765], ["O", 0.6902, 0.3547, 0.9564]]}, "definitions": "The barrier for holes is the channel's valence edge less the insulator's, and that for electrons is the insulator's conduction edge less the channel's. By our own rule, the glass's valence edge passes over one filled level for every 20 anions, which in oxides usually puts it 0.2 to 0.7 eV under the highest, and with nitrogen can put it further. Its conduction edge passes over up to as many empty levels that are spread over fewer than ten atoms.", "run_times": ["r²SCAN and HSE06 on the channel's crystal in our DFT code (4 atoms): 11 s on 16 vCPUs (Intel Xeon).", "melt, quench and vibrations of the glass with PET-MAD, 6 runs (102 atoms): 1,871 to 2,344 s each on 4 vCPUs (AMD EPYC, Intel Xeon).", "r²SCAN relaxation of the glass in our DFT code, 6 runs (102 atoms): 235 to 372 s each on 16 vCPUs (AMD EPYC, Intel Xeon).", "levels of the glass in our DFT code, once with HSE06 and twice with dielectric-dependent PBE0, 6 runs (102 atoms): 291 to 630 s each on 16 vCPUs (AMD EPYC, Intel Xeon).", "melt and quench of the insulator on the channel with PET-MAD, 10 runs (279 atoms): 554 to 1,797 s each on 16 vCPUs (AMD EPYC, Intel Xeon).", "r²SCAN relaxation of the stack in our DFT code, 10 runs (369 atoms): 335 to 1,043 s each on 16 vCPUs (Intel Xeon)."]}